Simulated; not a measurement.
{"formula": "Sr14Al8Ge3", "space_group": "R-3", "property": "Bader charges", "method": {"name": "r²SCAN, with Bader's analysis of the density", "program": "our DFT code", "known_error": "In our tests on over 100 crystals, our DFT code's and VASP's mean charges of an element differed by 0.01 e in the median, and by about 0.3 e at most, in perchlorates, where our DFT code's match a calculation with all the electrons."}, "notes": ["Sites are numbered by element in the order of the structure's list, and are given only where an element's atoms differ by 0.05 e or more.", "A Bader charge is not an oxidation state: in a salt it's usually smaller, and in an alloy it also counts how the atoms share the space.", "Our own script averages the atoms' charges, and gives any maximum of the density on a bond between two like atoms of a non-metal or metalloid to those atoms."], "caution": "The crystal's structure or ground state is in some doubt; see the notes after the results.", "values": {"mean_charges_e": {"Sr": 1.26, "Al": -1.28, "Ge": -2.47}, "charges_of_unlike_sites_e": {"Sr1": 1.26, "Sr2": 1.3, "Sr3": 1.27, "Sr4": 1.29, "Sr5": 1.25, "Sr6": 1.25, "Sr7": 1.25, "Al1": -1.15, "Al2": -1.31, "Al3": -1.31, "Al4": -1.29}, "mean_basin_volumes_Å3": {"Sr": 24.1, "Al": 41.8, "Ge": 52.6}}, "structure": {"cell": {"a": 11.991, "c": 39.967}, "sites": [["Sr", "3a", 0, 0, 0], ["Sr", "3b", 0, 0, 0.5], ["Sr", "6c", 0, 0, 0.0903], ["Sr", "18f", 0.0027, 0.4938, 0.3032], ["Sr", "18f", 0.0117, 0.3705, 0.7856], ["Sr", "18f", 0.0211, 0.7309, 0.7841], ["Sr", "18f", 0.0902, 0.8748, 0.2896], ["Al", "6c", 0, 0, 0.2231], ["Al", "6c", 0, 0, 0.3598], ["Al", "18f", 0.0137, 0.8781, 0.1677], ["Al", "18f", 0.0582, 0.91, 0.4156], ["Ge", "18f", 0.0552, 0.535, 0.6161]], "relaxed_in": "r²SCAN", "starting_structure": "a measured one from the Crystallography Open Database"}, "ground_state": {"method": "r²SCAN", "program": "our DFT code", "energy_above_hull_meV_per_atom": 0, "magnetic_order": "none"}, "notes_on_the_results": {"notes": ["The remaining notes are on the crystal's structure and ground state.", "In r²SCAN, a gap as narrow as this crystal's is often half the real one, or less."]}, "run_times": {"this_property": ["Our DFT code, r²SCAN single point with Bader charges (50 atoms, 25 k-points): 36 s on 16 vCPUs (AMD EPYC)."]}}